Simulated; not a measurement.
{"formula": "Y8PSe3S4", "space_group": "R-3m", "property": "plasma frequency and Fermi velocity", "method": {"name": "r²SCAN", "program": "The DFT code and BoltzTraP2 26.3.1", "known_error": "In our tests on 28 metals, its plasma frequencies missed the measured ones by 13% in the median and were mostly too high, most of all in the magnets Fe and FeSn, at 1.7 and 2.6 times the measured."}, "notes": ["BoltzTraP2 interpolated the bands from 489 irreducible k-points. The sums over the Fermi surface are at 300 K, without spin–orbit coupling. The plasma frequency is Drude's, unscreened. All electrons are taken to have one mean free path λ, which isn't calculated. Correlations that make electrons heavier are left out."], "values": {"plasma_frequency_eV": 3.79, "rms_fermi_velocity_1e5_m_per_s": 5.54, "resistivity_times_mean_free_path_1e-16_ohm_m2": 21.0, "lowest_plasma_frequency_eV": 3.58, "highest_plasma_frequency_eV": 3.89, "resistivity_times_mean_free_path_along_best_axis_1e-16_ohm_m2": 19.9, "resistivity_times_mean_free_path_along_worst_axis_1e-16_ohm_m2": 23.6}, "structure": {"cell": {"a": 7.979, "c": 19.509}, "sites": [["Y", "6c", 0, 0, 0.242], ["Y", "18h", 0.1583, 0.8417, 0.0864], ["P", "3a", 0, 0, 0], ["Se", "9e", 0.5, 0, 0], ["S", "3b", 0, 0, 0.5], ["S", "9d", 0.5, 0, 0.5]], "relaxed_in": "r²SCAN", "starting_structure": "a calculated one from the Alexandria database"}, "ground_state": {"method": "r²SCAN", "program": "dft", "energy_above_hull_meV_per_atom": 10, "magnetic_order": "none"}, "notes_on_the_results": {"notes": ["The plasma frequency is 3.89 eV in the ab plane and 3.58 along c, with a root mean square of 3.79. On their own k-mesh, these sums have 0.40 states per eV and atom at the Fermi level.", "The resistivity times λ is 19.9 × 10⁻¹⁶ Ω m² in the ab plane and 23.6 along c, with a harmonic mean of 21.0."]}, "run_times": {"this_property": ["r²SCAN single point with band energies, 7 runs (16 atoms, 5×5×5 k-mesh): from 11 s (bands at 32 k-points) to 36 s (bands at 489 k-points) on 16 vCPUs (AMD EPYC), summing to 2.8 min.", "BoltzTraP2, band interpolation and Boltzmann transport, 4 runs (16 atoms, 6 bands): from 4 s (32 irreducible k-points) to 6 s (489 irreducible k-points) on 4 vCPUs (AMD EPYC), summing to 18 s.", "Together these used 45 vCPU-minutes."]}}